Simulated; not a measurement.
{"formula": "Lu3IrO7", "space_group": "P2_1/m", "property": "Bader charges", "method": {"name": "r²SCAN, with Bader's analysis of the density", "program": "our DFT code", "known_error": "In our tests on over 100 crystals, our DFT code's and VASP's mean charges of an element differed by 0.01 e in the median, and by about 0.3 e at most, in perchlorates, where our DFT code's match a calculation with all the electrons."}, "notes": ["Sites are numbered by element in the order of the structure's list, and are given only where an element's atoms differ by 0.05 e or more.", "A Bader charge is not an oxidation state: in a salt it's usually smaller, and in an alloy it also counts how the atoms share the space.", "Our own script averages the atoms' charges, and gives any maximum of the density on a bond between two like atoms of a non-metal or metalloid to those atoms.", "The values leave out spin–orbit coupling.", "The remaining notes are on the crystal's structure and ground state.", "The ground state's band edges weren't searched for again with spin–orbit coupling, so its gap with that may be too wide. The ground state's two gaps alone don't show whether spin–orbit coupling has inverted the bands.", "The magnetic orders were compared without spin–orbit coupling, which is strong on Ir, and can change which is lowest.", "r²SCAN can choose the wrong magnetic order, or give one to a crystal that really has none."], "caution": "The crystal's structure or ground state is in some doubt; see the notes after the results.", "values": {"mean_charges_e": {"Lu": 2.23, "Ir": 2.06, "O": -1.25}, "charges_of_unlike_sites_e": {"O1": -1.44, "O2": -1.08, "O3": -1.43, "O4": -1.17, "O5": -1.24}, "mean_basin_volumes_Å3": {"Lu": 11.8, "Ir": 11.4, "O": 12.5}}, "structure": {"cell": {"a": 6.183, "b": 7.213, "c": 6.373, "beta": 109.15}, "sites": [["Lu", "2a", 0, 0, 0], ["Lu", "2e", 0.0655, 0.25, 0.5127], ["Lu", "2e", 0.5134, 0.25, 0.0568], ["Ir", "2d", 0.5, 0, 0.5], ["O", "2e", 0.146, 0.25, 0.872], ["O", "2e", 0.4047, 0.25, 0.3895], ["O", "2e", 0.8931, 0.25, 0.16], ["O", "4f", 0.1861, 0.539, 0.4603], ["O", "4f", 0.4164, 0.5346, 0.1698]], "relaxed_in": "r²SCAN", "starting_structure": "a guess, made by putting other elements into another crystal's structure, and relaxing or resizing it with learned potentials"}, "ground_state": {"method": "r²SCAN", "program": "our DFT code", "energy_above_hull_meV_per_atom": 33, "magnetic_order": "antiferromagnetic"}, "notes_on_the_results": {"notes": ["The remaining notes are on the crystal's structure and ground state.", "The crystal's relaxation began in space group Cmcm with 22 atoms in the primitive cell, and didn't keep that symmetry.", "Against the structure on which the magnetic orders were first compared, the lowest one's relaxation strains the crystal by up to 1.9% and shifts atoms by up to 0.16 Å.", "Without a U, the gap in r²SCAN of a compound with moments on an open d shell can be several times too narrow.", "By the formula's charges, its Ir has four 5d electrons, and in an octahedron spin–orbit coupling usually leaves such an ion with no moment (J = 0). So the real crystal may well have no moments on Ir, and no order of them. In our tests K₂OsBr₆ and Ba₂YIrO₆ kept their moments even with the coupling, though both are really non-magnetic (Warzanowski et al., doi:10.1103/PhysRevB.108.125120, 2023; and Hammerath et al., arXiv:1707.06027, 2017)."]}, "run_times": {"this_property": ["Our DFT code, r²SCAN single point with Bader charges (44 atoms, 192 k-points, spin-polarised): 3.2 min on 16 vCPUs (AMD EPYC)."]}}